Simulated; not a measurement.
{"series": "Crystals of M(C7H5O2)2 (C7H5O2 is O=c1cccccc1[O-])", "what_changes": "the metal M, or the crystal's form", "about": "These values are gathered from the members' own records, and the series may have further members that aren't given here. A pair of members is compared in the methods that have both. The methods disagree on it if two put it in opposite orders, each by more than any stated margin, and it's otherwise too close to tell if one is within that margin. Signs are counted likewise. A percentage is null where the mean size is within the margin. Agreement between methods doesn't show that they're right.", "quantities": [{"quantity": "the static energy of sublimation, in kJ/mol", "methods_and_checks": ["Plane-wave PAW DFT in VASP 6.6.1, at 520 eV, without spin–orbit coupling. rev-vdW-DF2 relaxed the crystal, with its cell and in its starting symmetry unless a mode at Γ proved clearly unstable, and the free molecule. r²SCAN-D4, r²SCAN+rVV10 and, in all but the dearest crystals, PBE0-D4 are single points on those structures. The compound is taken to stay this crystal and to evaporate whole: melting, other crystal forms, the loss of a ligand and decomposition weren't calculated, so a value doesn't show that it can be sublimed. In a check against measurements, rev-vdW-DF2 met our marks for enthalpies and temperatures, but missed our mark for changes between like compounds. They're mostly halides, carbonyls, cyclopentadienyls and β-diketonates, with no amide or alkoxide. Some vibrations, single points and gases' shapes were redone after its first scores. On 69 measured crystals the enthalpy's mean error was 13% in rev-vdW-DF2, 13% in r²SCAN-D4, 19% in r²SCAN+rVV10 and 11% in PBE0-D4, with biases of +8%, +3%, +17% and +3%. Part of that is the measurements', as two of one compound differ by 13% on average, in the 39 that have several. In rev-vdW-DF2 the change between 92 like pairs was off by 14 kJ/mol (81% of its mean size), with the right sign in 40 of the 53 changes of 10 kJ/mol or more. On 29, the kelvins at which a measured pressure is reached were off by 8%, 12%, 8% and 12%, in that order of methods, and the pressures by a mean 1.0, 1.6, 1.0 and 1.7 powers of ten. For the 16 metal-organics, hypothetical packings included, log10 of the calculated pressure over the measured one averaged +1.2, +1.9, +0.1 and +2.4, and 9 M(acac)3's entropies of sublimation were 12 to 20% too high, which r²SCAN+rVV10's high enthalpies offset. Hypothetical packings were off by 24% in 25 enthalpies and 15% in 6 temperatures, in rev-vdW-DF2. The worst temperature, ZrBr4's, was off by -44%."], "members": [{"member": "Pd(C7H5O2)2 in P2_1/c, COD 2206677", "rev-vdW-DF2": 152.0, "r²SCAN-D4": 155.5, "r²SCAN+rVV10": 166.7, "PBE0-D4": 156.7}, {"member": "Sn(C7H5O2)2 in P-1, COD 4320053", "rev-vdW-DF2": 136.7, "r²SCAN-D4": 136.5, "r²SCAN+rVV10": 147.5, "PBE0-D4": 143.4}], "agreement": {"margin": 2.0, "all methods": {"on_each_member's_sign": {"agree": 2, "disagree": 0}, "on_each_pair's_order": {"agree": 1, "disagree": 0}}, "r²SCAN-D4 against rev-vdW-DF2": {"on_each_member's_sign": {"agree": 2, "disagree": 0}, "on_each_pair's_order": {"agree": 1, "disagree": 0}, "mean_difference": 1.65, "mean_absolute_difference_as_percent_of_the_mean_size": 1.3, "mean_absolute_difference_in_changes_between_members_as_percent_of_their_mean_size": 24.2}, "r²SCAN+rVV10 against rev-vdW-DF2": {"on_each_member's_sign": {"agree": 2, "disagree": 0}, "on_each_pair's_order": {"agree": 1, "disagree": 0}, "mean_difference": 12.8, "mean_absolute_difference_as_percent_of_the_mean_size": 8.8, "mean_absolute_difference_in_changes_between_members_as_percent_of_their_mean_size": 25.5}, "PBE0-D4 against rev-vdW-DF2": {"on_each_member's_sign": {"agree": 2, "disagree": 0}, "on_each_pair's_order": {"agree": 1, "disagree": 0}, "mean_difference": 5.7, "mean_absolute_difference_as_percent_of_the_mean_size": 3.9, "mean_absolute_difference_in_changes_between_members_as_percent_of_their_mean_size": 13.1}}}]}